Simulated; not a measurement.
{"formula": "Sr3CrN3", "space_group": "P6_3/m", "property": "Seebeck coefficient against doping and temperature", "of": {"carriers": "electrons"}, "method": {"name": "Boltzmann equation at a constant relaxation time, on r²SCAN's bands with spin–orbit coupling", "program": "The DFT code and BoltzTraP2 26.3.1", "known_error": "In our tests on six undoped semimetals at 300 K, it had the wrong sign in four, and missed the measured coefficients by 9 to 177 μV/K. In later tests with the DFT code on ScAs and WSi₂, whose bands overlap by over 1 eV, it had the right signs, and missed their small coefficients by up to 7 μV/K. Our only test on a doped crystal whose bands overlap by over 0.1 eV in r²SCAN was Cu₃SbSe₄, which is really a semiconductor, and there it missed measured coefficients by up to 340 μV/K."}, "notes": ["BoltzTraP2 interpolated the bands from 444 k-points that symmetry leaves distinct, and misses further points near the edges by about 4 meV.", "Each mass is that of one parabolic band with as many electrons and the same conductivity or Seebeck coefficient. Those are of the electrons alone, and count the undoped crystal's own among them. The Seebeck mass is null where no such band was found.", "The values without an axis are for grains of all orientations side by side.", "While one sign of carrier conducts, the coefficient depends on how the relaxation time changes with energy, and not on its length. The second set of values has scattering in proportion to the density of states, which in doped crystals missed measurements by more, nearly always falling short, and sometimes had the wrong sign. Among undoped semimetals it had the measured sign in CoSi, NbP, NbAs, TaAs and ScAs, but on r²SCAN's bands not in Fe₂VAl.", "Doping only moves the Fermi level in the static crystal's bands, which is crude at 10²¹ per cm³. Phonon drag and polarons are left out, and whether the crystal can be so doped or so heated isn't calculated."], "caution": "Some of these results are doubtful; see the notes after them.", "structure": {"cell": {"a": 7.787, "c": 5.211}, "sites": [["Sr", "6h", 0.3569, 0.0832, 0.25], ["Cr", "2c", "1/3", "2/3", 0.25], ["N", "6h", 0.1224, 0.684, 0.25]], "relaxed_in": "r²SCAN", "starting_structure": "a calculated one from the Materials Project"}, "values": {"net_doping_per_cm3": [1e+18, 1e+19, 1e+20, 1e+21], "seebeck_coefficient_microvolt_per_K": {"300 K": [-5, -5, -4, 6], "600 K": [-7, -7, -6, 7], "900 K": [-8, -8, -7, 1]}, "seebeck_coefficient_with_scattering_by_density_of_states_microvolt_per_K": {"300 K": [-5, -5, -4, 13], "600 K": [-9, -9, -8, 18], "900 K": [-8, -8, -6, 20]}, "seebeck_coefficient_by_axis_microvolt_per_K": {"a": {"300 K": [-14, -14, -14, -6], "600 K": [-25, -25, -24, -13], "900 K": [-32, -32, -32, -27]}, "c": {"300 K": [-4, -4, -3, 8], "600 K": [-4, -4, -4, 10], "900 K": [-4, -4, -3, 6]}}, "conductivity_over_relaxation_time_1e18_per_ohm_m_s": {"300 K": [34, 34, 34, 36], "600 K": [34, 34, 34, 35], "900 K": [33, 33, 34, 34]}, "conductivity_over_relaxation_time_by_axis_1e18_per_ohm_m_s": {"a": {"300 K": [6.0, 6.0, 6.2, 7.6], "600 K": [6.0, 6.0, 6.2, 7.5], "900 K": [6.0, 6.0, 6.2, 7.3]}, "c": {"300 K": [90, 90, 91, 92], "600 K": [90, 90, 90, 89], "900 K": [88, 88, 89, 87]}}, "undoped_seebeck_coefficient_microvolt_per_K": {"300 K": -5, "600 K": -7, "900 K": -8}, "undoped_seebeck_coefficient_with_scattering_by_density_of_states_microvolt_per_K": {"300 K": -5, "600 K": -9, "900 K": -8}, "undoped_seebeck_coefficient_by_axis_microvolt_per_K": {"a": {"300 K": -14, "600 K": -25, "900 K": -33}, "c": {"300 K": -4, "600 K": -4, "900 K": -4}}, "undoped_conductivity_over_relaxation_time_1e18_per_ohm_m_s": {"300 K": 34, "600 K": 34, "900 K": 33}, "undoped_conductivity_over_relaxation_time_by_axis_1e18_per_ohm_m_s": {"a": {"300 K": 6.0, "600 K": 6.0, "900 K": 6.0}, "c": {"300 K": 90, "600 K": 90, "900 K": 88}}, "undoped_carriers_of_each_sign_per_cm3": {"300 K": 2.3e+20, "600 K": 3.1e+20, "900 K": 4.1e+20}, "fermi_level_above_the_conduction_band_bottom_eV": {"300 K": [0.07, 0.07, 0.09, 0.24], "600 K": [0.07, 0.07, 0.09, 0.23], "900 K": [0.07, 0.07, 0.09, 0.22]}, "conductivity_mass_in_electron_masses": {"300 K": [0.35, 0.36, 0.4, 0.96], "600 K": [0.51, 0.52, 0.55, 1.1], "900 K": [0.71, 0.72, 0.75, 1.2]}, "seebeck_mass_in_electron_masses": {"300 K": [0.74, 0.73, 0.66, null], "600 K": [0.74, 0.74, 0.7, 0.25], "900 K": [0.7, 0.7, 0.68, 0.47]}, "highest_power_factor_over_relaxation_time_1e10_W_per_m_K2_s": {"300 K": 0.09, "600 K": 0.15, "900 K": 0.2}, "doping_at_that_power_factor_per_cm3": {"300 K": 1e+17, "600 K": 1e+17, "900 K": 1e+17}, "seebeck_coefficient_at_that_power_factor_microvolt_per_K": {"300 K": -5, "600 K": -7, "900 K": -8}, "overlap_of_these_bands_eV": 0.48}, "ground_state": {"method": "r²SCAN", "program": "dft", "energy_above_hull_meV_per_atom": 0, "magnetic_order": "none"}, "notes_on_the_results": {"notes": ["The undoped crystal's own electrons and holes change the coefficient by 10 μV/K or more up to 10²⁰ per cm³ at 300 K, up to 10²¹ at 600 K and up to 10²¹ at 900 K, and the second set's often at heavier doping and lower temperature too. Those values, of which some even have their sign reversed, hang on the overlap, and on giving electrons and holes the same relaxation time. r²SCAN can close a real gap. HSE06 gives these bands no gap.", "The bands have an overlap of 0.48 eV, against an overlap of 0.49 eV without spin–orbit coupling. A narrow gap or an overlap can change much with the method, and these results with it.", "Within 0.3 eV of their bottom, the conduction bands have minima at L (3 valleys). Valleys with a barrier of under 15 meV between them count as one.", "If the real crystal has a gap, even HSE06 may leave it too narrow or closed, since the structure was relaxed without one, which can move the bonds that set it.", "The undoped values hang on the overlap, and the coefficient above all on the assumption that electrons and holes have the same relaxation time.", "The highest power factor is sought among the dopings of 10¹⁷ to 10²¹ per cm³ that give the coefficient the carriers' own sign, and leave the Fermi level within 0.5 eV of the overlap. At 300, 600 and 900 K it is still rising at one of those limits. At 300, 600 and 900 K its coefficient is under 100 μV/K in size, so the carriers' own conduction of heat would leave a poor thermoelectric.", "The remaining notes are on the crystal's structure and ground state.", "The ground state's bands, in r²SCAN, touch or overlap only slightly, and that functional can close a real gap."]}, "run_times": {"this_property": ["r²SCAN+SOC single point with band energies, 4 runs (14 atoms, 216 k-points): from 18 s (bands at 20 k-points) to 1.7 min (bands at 254 k-points) on 16 vCPUs (AMD EPYC), summing to 3.5 min.", "BoltzTraP2, band interpolation and Boltzmann transport (14 atoms, 12 bands, 444 irreducible k-points): 14 s on 4 vCPUs (Intel Xeon).", "BoltzTraP2, band interpolation and search for valleys (14 atoms, 12 bands, 444 irreducible k-points): 10 s on 4 vCPUs (Intel Xeon).", "Together these used 58 vCPU-minutes."]}}